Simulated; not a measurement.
{"formula": "MgCoGa3", "space_group": "Pnma", "property": "plasma frequency and Fermi velocity", "method": {"name": "r²SCAN", "program": "The DFT code and BoltzTraP2 26.3.1", "known_error": "In our tests on 28 metals, its plasma frequencies missed the measured ones by 13% in the median and were mostly too high, most of all in the magnets Fe and FeSn, at 1.7 and 2.6 times the measured."}, "notes": ["BoltzTraP2 interpolated the bands from 780 irreducible k-points. The sums over the Fermi surface are at 300 K, without spin–orbit coupling. The plasma frequency is Drude's, unscreened. All electrons are taken to have one mean free path λ, which isn't calculated. Correlations that make electrons heavier are left out.", "The remaining notes are on the crystal's structure and ground state.", "r²SCAN puts the magnetic metals Cr, Fe and Co too low in energy beside many of their compounds, so one that has been made can seem unstable, most of all where that element is among its competing phases."], "caution": "The crystal's structure or ground state is in some doubt; see the notes after the results.", "structure": {"cell": {"a": 8.084, "b": 3.827, "c": 10.27}, "sites": [["Mg", "4c", 0.1805, 0.25, 0.0102], ["Co", "4c", 0.1376, 0.25, 0.6439], ["Ga", "4c", 0.0472, 0.25, 0.4194], ["Ga", "4c", 0.334, 0.25, 0.2865], ["Ga", "4c", 0.4158, 0.25, 0.7081]], "relaxed_in": "r²SCAN", "starting_structure": "a calculated one from the Alexandria database"}, "values": {"plasma_frequency_eV": 3.8, "rms_fermi_velocity_1e5_m_per_s": 3.99, "resistivity_times_mean_free_path_1e-16_ohm_m2": 14.6, "lowest_plasma_frequency_eV": 3.08, "highest_plasma_frequency_eV": 4.62, "resistivity_times_mean_free_path_along_best_axis_1e-16_ohm_m2": 9.99, "resistivity_times_mean_free_path_along_worst_axis_1e-16_ohm_m2": 21.0}, "ground_state": {"method": "r²SCAN", "program": "dft", "energy_above_hull_meV_per_atom": 85, "magnetic_order": "none"}, "notes_on_the_results": {"notes": ["The plasma frequency is 4.62 eV along b, 3.53 along c and 3.08 along a, with a root mean square of 3.80. On their own k-mesh, these sums have 0.55 states per eV and atom at the Fermi level.", "The resistivity times λ is 9.99 × 10⁻¹⁶ Ω m² along b, 17.3 along c and 21.0 along a, with a harmonic mean of 14.6.", "The remaining notes are on the crystal's structure and ground state.", "Started from a learned potential's guess instead, DFT relaxes the crystal into another form, with space group Pnma and 15.81 Å³ per atom, which is 4 meV per atom lower."]}, "run_times": {"this_property": ["r²SCAN single point with band energies, 7 runs (20 atoms, 144 k-points): from 26 s (bands at 54 k-points) to 95 s (bands at 320 k-points) on 16 vCPUs (Intel Xeon), summing to 7.0 min.", "BoltzTraP2, band interpolation and Boltzmann transport, 4 runs (20 atoms, 10 bands): from 3 s (54 irreducible k-points) to 6 s (780 irreducible k-points) on 4 vCPUs (AMD EPYC), summing to 17 s.", "Together these used 1.9 vCPU-hours."]}}